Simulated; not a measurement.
{"film": "amorphous In–Ga–Zn oxide (In:Ga:Zn = 2:1:2)", "defect": "one added H", "method": "Plane-wave PAW DFT in VASP 6.6.1, with the potentials In_d, Ga_d_GW, Zn, O and H, at 450 eV, in a periodic amorphous cell of about 72 metal atoms, made self-consistent at the one k-point (¼, ¼, ¼). Each run begins with a rough one in PBEsol, which in a charged cell gives a BRMIX warning, as it starts from neutral atoms. Every run is a single point at a structure that r²SCAN relaxed in our DFT code, in a cell that a learned potential had quenched. A defect's structure is a minimum from a search about one site. It needn't be the lowest there, nor its charge the stable one. The cell has one defect for about 100 O, and a uniform background cancels any charge. Its O are matched to the perfect film's by the least movement, which also names any vacant site, and a distance from the defect is from the nearest of that site and its H. r²SCAN and LAK are meta-GGAs, and HSE06 is a screened hybrid. A shift is a core electron's binding energy, as XPS sees it, less its element's mean in the perfect cell. An initial-state shift has no hole, and is that of the depth of r²SCAN's 1s level, for the metals too. A shift with the hole comes from the cost in total energy of taking an electron from one atom's O 1s, In 3d, Ga 2p or Zn 2p shell and out of the cell, while the valence electrons relax, without spin, and the atoms and the other core electrons are held. That cost less the 1s level's depth is set against its mean over eight O, or two atoms of that metal, drawn at random from the perfect cell, and the difference is added to the initial-state shift. A defect's cell is aligned with the perfect one on the levels of the half of the atoms that lie furthest from the defect. The atoms described are any hydroxyl's O, the nearest metal to any H on metal and, where electrons are trapped, the nearby metal or pair of metals whose spheres gain most s electrons in r²SCAN. Beside an H, those must also match the metals that hold the electrons in our DFT code. If that leaves no O or no metal, the most changed one is added, which is that within 4 Å whose 1s level the defect moves most, up or down. In, Ga and Zn count as bonded to O within 2.65, 2.35 and 2.5 Å, and to H within 2.45, 2.2 and 2.25, and H to O within 1.3.", "film's_making": "The film is modelled by 7 cubic, periodic and stoichiometric cells of 161 atoms, with no surface and no hydrogen of their own. A learned potential cooled each from a melt, at 10 K/ps from 1,900 to 700 K, at no pressure. 1 more of this film's cells was dropped for beginning to crystallise. r²SCAN relaxed the cells to zero pressure, though a cube keeps a shear stress of about 1 GPa, and aged them: it put a vacancy (neutral, and +2) or a proton at each O, or a hydride beside each metal atom, relaxed, undid that and relaxed again, and kept any form that was over 0.04 eV lower with no O–O or metal–metal bond. A wider search can still find lower ones. A sputtered or ALD film isn't made so, and its structure may differ.", "known_errors": "An initial-state shift can have the wrong sign beside a defect: in our first 450 or so defects, r²SCAN's hole added 0.4 to 1.0 eV at a hydroxyl, and took 0.3 to 1.0 eV from a metal with trapped electrons, 0.2 ± 0.1 from a hydride's metal and 0.1 ± 0.2 from an O beside a vacancy. Beside a charged defect that was alone, with no free carriers, the shifts would be roughly 0.2 eV higher for each positive charge and lower for each negative one, which can be 100% of them, and that isn't added. The few drawn atoms leave the zero of the shifts with a hole unsure by about 0.04 eV, or 8% of a shift of 0.5 eV. In five defects' cells, a cutoff of 600 eV or four k-points moved r²SCAN's shifts by at most 0.01 eV, or 2% of their mean size. Between gases, such shifts were within about 5% of those of PySCF with all electrons, though each metal had only two or three gases. No larger cell was tried, and no second code has repeated a film.", "lab_check": "Against hydroxyls' measured O 1s shifts in eight crystalline hydroxides and oxyhydroxides, r²SCAN's were 14% (0.16 eV) off on average, mostly too small, which passes our bar of 25%. LAK's and HSE06's were 12% off. In amorphous InGaZnO₄, ZnGa₂O₄ and ZnAl₂O₄, seven separations of O 1s from a metal's line, less the same in that metal's own oxide, were 92% (0.23 eV) off in r²SCAN, which misses that bar, though the sources themselves scatter by 0.1 to 0.3 eV. The shifts of metal–metal bonds in GaSe and InSe had the right sign and were 33% too small, but are too few for a test. No shift at a vacancy or a hydride was checked.", "series": "XPS shifts: added H atoms in amorphous In–Ga–Zn oxide (In:Ga:Zn = 2:1:2)", "cell": {"name": "cell 7, site 105", "atoms_with_no_defect": "In28 Ga14 Zn28 O91", "side_Å": 12.69, "film's_density_g/cm³": 6.03}, "charge": "+1", "hydrogen_is": "a hydroxyl", "atoms_within_4_Å_of_the_defect_or_described_below,_by_their_numbers_in_this_cell,_xyz_in_Å": "H 161: 0.00 0.00 0.00; O 128: 0.94 -0.21 0.18; O 96: -1.34 0.78 -1.24; Zn 59: 1.74 1.52 0.65; Zn 42: 1.24 -2.14 0.30; Zn 54: 1.75 0.31 -1.79; In 23: -1.40 -1.23 -1.87; O 154: -0.51 -2.58 -0.43; O 82: 1.28 2.26 -1.07; O 102: 0.47 -0.81 -2.77; In 7: -0.74 2.84 -0.79; Ga 38: -0.78 1.35 2.71; O 135: -2.11 0.13 2.36; O 144: -1.55 2.54 1.21; O 81: 0.98 1.97 2.36; O 105: 2.35 -2.44 -1.31; Zn 60: -3.08 1.46 -1.61; Zn 50: -3.23 1.35 1.44; O 76: 3.57 1.56 0.68; O 153: 0.15 0.13 3.98", "about_this_form": ["The film doesn't go back once this defect is undone, so its changes include a lasting rearrangement."], "atoms": [{"line": "O 1s of atom 128", "is": "a hydroxyl's O", "neighbours_(and_how_many_O_each_metal_has)": "Zn at 1.96 Å (4 O), Zn at 1.96 Å (4 O), Zn at 2.19 Å (5 O); H at 0.978 Å", "from_the_defect_Å": 0.98, "in_the_perfect_film": "Ga at 1.90 Å (4 O), Zn at 1.96 Å (4 O), Zn at 2.02 Å (4 O), In at 2.42 Å (5 O)", "moved_from_there_Å": 0.75, "initial-state_shift_in_r²SCAN_eV": 0.65, "of_which_the_change_from_the_perfect_film_eV": 0.26, "shift_with_the_hole_eV": {"r²SCAN": 1.44, "LAK": 1.53, "HSE06": 1.42}}, {"line": "Zn 2p of atom 50", "is": "the most changed metal within 4 Å", "neighbours": "O at 1.90, 1.96, 2.03 and 2.08 Å; nearest metal Zn at 2.68 Å", "from_the_defect_Å": 3.79, "in_the_perfect_film": "O at 1.92, 1.94, 2.00 and 2.04 Å; nearest metal Zn at 2.80 Å", "moved_from_there_Å": 0.26, "initial-state_shift_in_r²SCAN_eV": 0.08, "of_which_the_change_from_the_perfect_film_eV": 0.4, "shift_with_the_hole_eV": {"r²SCAN": -0.12, "LAK": -0.14, "HSE06": -0.12}}], "other_atoms_within_4_Å": {"columns": "the atom (and its neighbours), its distance from the defect in Å, its initial-state shift in r²SCAN, and the change in that from the perfect film, in eV", "rows": ["O 96 (In2Zn) 1.98 -0.63 0.10", "Zn 59 (4 O) 2.40 -0.15 -0.17", "Zn 42 (4 O) 2.49 -0.33 -0.26", "Zn 54 (5 O, was 4 O) 2.52 -0.03 -0.29", "In 23 (6 O, was 5 O) 2.64 -0.20 -0.36", "O 154 (InGaZn, was In2GaZn) 2.66 -0.04 -0.37", "O 82 (In2Zn2) 2.81 -0.19 0.10", "O 102 (In2Zn2) 2.92 -0.19 -0.03", "In 7 (6 O) 3.04 -0.19 0.36", "Ga 38 (5 O, was 4 O) 3.13 -0.02 -0.10", "O 135 (InGaZn) 3.17 -0.62 -0.43", "O 144 (InGaZn2, was InZn2) 3.21 -0.28 0.50", "O 81 (InGaZn2) 3.22 0.65 0.16", "O 105 (In2Zn) 3.63 -0.43 -0.20", "Zn 60 (4 O) 3.77 -0.17 0.17", "O 76 (InGaZn) 3.96 -0.47 -0.05", "O 153 (In3Ga) 3.98 -0.20 -0.26"]}, "initial-state_shifts_in_r²SCAN_of_the_cell's_90_O_other_than_a_hydroxyl's": {"mean_change_from_the_perfect_film_of_the_10_within_4_Å_eV": -0.05, "greatest_eV": {"here": 0.89, "at_the_same_sites_in_the_perfect_film": 0.9}, "number_over_+0.8_eV": {"here": 2, "at_the_same_sites_in_the_perfect_film": 1}}, "rough_addition_to_the_shifts_beside_the_defect_if_it_were_alone,_with_no_background_or_free_carriers,_as_a_point_charge_in_the_film's_calculated_static_permittivity_eV": 0.2, "mean_seconds_for_one_hole_on_16_vCPUs,_with_the_last_two_starting_from_r²SCAN's_orbitals": {"the start in PBEsol": 212, "r²SCAN": 340, "LAK": 400, "HSE06": 2481}, "run_times": ["r²SCAN ground state, with core levels and field gradients, in VASP, 2 runs (161 to 162 atoms): 686 to 718 s each on 16 vCPUs (AMD EPYC).", "single points with a core hole in r²SCAN, then LAK, then HSE06, in VASP, 2 runs (162 atoms): 3,254 to 3,616 s each on 16 vCPUs (AMD EPYC, Intel Xeon).", "LAK ground state, with core levels and field gradients, in VASP (162 atoms): 910 s on 16 vCPUs (Intel Xeon).", "HSE06 ground state, with core levels and field gradients, in VASP (162 atoms): 2,085 s on 16 vCPUs (AMD EPYC)."]}